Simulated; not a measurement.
{"subject": "Segregation of Re to the coincidence interface of Cu(111) with N-terminated WC-type TaN(0001)", "series": ["Guests at the coincidence interface of Cu(111) with N-terminated WC-type TaN(0001), in which the guest changes", "Re at the interfaces of Cu (fcc), in which the other material or the faces that meet changes"], "method": "Plane-wave PAW r²SCAN, at a cutoff of 510 eV, with no spin–orbit coupling, zero-point energy or entropy. The periodic cell has 147 sites and one guest for every 0.66 nm² of the interface, 8.8 Å from its images. Its size is fixed, and its second interface, whose atoms are held, is 14.0 Å away across the Cu. The learned potential PET-MAD proposed forms at the interface from 19 starts. r²SCAN relaxed 4 of those forms, mostly the likeliest to be lowest. The perfect crystal, in a cell of 108 sites, was searched likewise. The starts had the guest both on sites and in holes, and an atom that it replaces goes to the perfect crystal. A guest beside a vacancy wasn't tried, and a large one may lie lower there. Nor was it tried on the sites of the TaN or inside that, where it may lie lower. Relaxations ran to 0.015 eV/Å, looser than the program's default, on 6 k-points with a Gaussian smearing of 0.25 eV. Each energy is a single point on 35 k-points, at a smearing of 0.15 eV, with a search for lower electronic states, extrapolated to no smearing. In those the program solves a few k-points and interpolates to the rest, which isn't its default, and the search's trials take a coarser mesh. The other cells' meshes are about as dense. The other methods are such single points on r²SCAN's lowest structures, scaled to their own volume of Cu: PBEsol (480 eV, lengths × 0.9964) and RPBE (480 eV, lengths × 1.0269). Neighbours are an element's atoms up to 1.25 times as far as its nearest. A segregation energy is a form's energy less that of the guest's lowest form in the perfect crystal, so a negative one means that the interface binds it. Whether the guest would dissolve or precipitate isn't tested.", "known_errors": "In our tests on 6 cases at interfaces, twice the area moved the lowest segregation energy by 0.04 eV on average (8% of the mean size, and at most 0.11 eV), and the change in the work of separation by 0.07 eV on average (8% of the mean size, and at most 0.18 eV). Harder searches on other potentials found a form over 0.05 eV lower, in the bulk or at the interface, in none of 20 random cases, and on the faces in 4 of 20. None of those tests had a compound wire or SiO2. ", "lab_check": "Too few measurements could be compared to pass or fail our segregation energies at interfaces. Against the only one, a loosely measured enthalpy at Al's interface with Al₂O₃, r²SCAN bound the guest too weakly, by 57% of the measured size.", "clean_interface": {"method": "r²SCAN", "surface_cells_of_wire_and_partner": [4, 3], "angle_between_their_shortest_lattice_vectors_deg": 30.0, "wire_strain_percent": 0, "partner_principal_strains_percent": [-0.6, -0.6], "wire_thickness_A": 14.0, "partner_thickness_A": 9.9, "wire_atoms_in_a_full_layer": 12, "wire_atoms_added_at_the_interface": 0, "wires_outer_layers": [{"atoms": 12, "spacing_from_the_partners_first_layer_A": 1.65}], "pairs_across_the_interface": {"Cu-N": {"shortest_A": 1.88, "within_2.44_A": {"pairs_per_nm2": 31.6, "mean_A": 2.1}}, "Cu-Ta": {"shortest_A": 2.92, "within_3.62_A": {"pairs_per_nm2": 40.6, "mean_A": 3.34}}}, "work_of_parting_one_layer_within_the_wire_J_m2": 3.32, "found_by": "learned potentials' searches over translations and the number of the wire's atoms, with the lowest forms relaxed in r²SCAN. The orientation and termination were chosen, and the interface was kept sharp."}, "in_the_perfect_crystal": [{"form": "in place of Cu", "r²SCAN": {"site_without_the_guest": {"neighbours": "12 Cu at a mean 2.53 Å", "Voronoi_volume_A3": 11.4}, "guest_to_neighbours_A": {"Cu": [2.56, 2.56, 2.56, 2.56, 2.56, 2.56, 2.56, 2.56, 2.56, 2.56, 2.56, 2.56]}, "guest_Voronoi_volume_A3": 11.8, "largest_move_of_the_host_A": 0.03, "guest_Bader_charge_e": 0.0, "guest_Hirshfeld_moment_muB": 0.0}, "PBEsol": {"guest_Hirshfeld_moment_muB": 0.0}, "RPBE": {"guest_Hirshfeld_moment_muB": 0.0}}], "at_the_interface": [{"form": "in place of Cu, 0.8 Å from the plane", "such_places_per_nm2": 13.55, "r²SCAN": {"site_without_the_guest": {"neighbours": "2 N at a mean 2.13 Å, 9 Cu at a mean 2.54 Å and 3 Ta at a mean 3.39 Å", "Voronoi_volume_A3": 10.9}, "guest_to_neighbours_A": {"N": [1.98, 1.99], "Cu": [2.53, 2.55, 2.61, 2.61, 2.62, 2.62, 2.68, 2.71, 2.73]}, "guest_Voronoi_volume_A3": 11.0, "largest_move_of_the_host_A": 0.19, "guest_Bader_charge_e": 0.78, "guest_Hirshfeld_moment_muB": 0.0, "segregation_energy_eV": -0.93}, "PBEsol": {"guest_Hirshfeld_moment_muB": 0.0}, "RPBE": {"guest_Hirshfeld_moment_muB": 0.0}}, {"form": "in place of Cu, 2.8 Å from the plane (the roomiest site)", "such_places_per_nm2": 4.52, "r²SCAN": {"site_without_the_guest": {"neighbours": "12 Cu at a mean 2.54 Å", "Voronoi_volume_A3": 11.5}, "guest_to_neighbours_A": {"Cu": [2.55, 2.55, 2.55, 2.56, 2.56, 2.56, 2.57, 2.57, 2.58, 2.58, 2.58, 2.58]}, "guest_Voronoi_volume_A3": 11.9, "largest_move_of_the_host_A": 0.04, "guest_Bader_charge_e": 0.04, "guest_Hirshfeld_moment_muB": 0.0, "segregation_energy_eV": 0.04}}, {"form": "in place of Cu, 2.9 Å from the plane", "such_places_per_nm2": 13.55, "r²SCAN": {"site_without_the_guest": {"neighbours": "12 Cu at a mean 2.53 Å", "Voronoi_volume_A3": 11.4}, "guest_to_neighbours_A": {"Cu": [2.48, 2.53, 2.53, 2.53, 2.54, 2.54, 2.55, 2.56, 2.58, 2.58, 2.59, 2.64]}, "guest_Voronoi_volume_A3": 11.8, "largest_move_of_the_host_A": 0.06, "guest_Bader_charge_e": 0.03, "guest_Hirshfeld_moment_muB": 0.0, "segregation_energy_eV": 0.08}}, {"form": "in place of Cu, 1.0 Å from the plane (the tightest site)", "such_places_per_nm2": 4.52, "r²SCAN": {"site_without_the_guest": {"neighbours": "1 N at a mean 1.88 Å and 9 Cu at a mean 2.50 Å", "Voronoi_volume_A3": 10.5}, "guest_to_neighbours_A": {"N": [1.84], "Cu": [2.5, 2.5, 2.5, 2.54, 2.54, 2.54, 2.6, 2.6, 2.6]}, "guest_Voronoi_volume_A3": 11.0, "largest_move_of_the_host_A": 0.1, "guest_Bader_charge_e": 0.47, "guest_Hirshfeld_moment_muB": 0.0, "segregation_energy_eV": 0.44}}], "lowest_form": {"segregation_energy_eV": {"r²SCAN": -0.93, "PBEsol": -1.01, "RPBE": -0.91}, "agreement": "The methods agree on the sign. In r²SCAN, PBEsol and RPBE the interface binds the guest. They span 0.10 eV, or 10% of the largest."}, "cohesion": {"method": "The cell is parted between its two materials by 13 Å of vacuum, with a dipole correction, and relaxed. The change in the work of separation is the guest's energy on the faces less that in its lowest form at the interface (Rice and Wang's measure), so a positive one strengthens it and a negative one embrittles it. This is ideal brittle parting, with no plasticity, and it matters only as far as the guest gathers there. r²SCAN relaxed 4 of the potential's forms on the faces. The two materials stay joined at the cell's second interface.", "lab_check": "This sort missed its lab check, of the sign of a guest's effect on adhesion. With the guest in the lowest form that counted on either face, r²SCAN (in some cases r²SCAN+rVV10) had the right sign in 12 of 13 cases where it lowers a measured adhesion, and in 6 of 11 where it raises one (3 of 11 before we found values on oxides' faces unsound, and stopped counting them). With the guest kept on the wire's face those were 9 of 13 and 9 of 11. Most of the measurements are loose, and a bare face can be far more reactive than a real one.", "doubts": ["Some of these results are doubtful; see the notes after them."], "with_the_guest_on_the_face_of_the_wire": {"form": "in place of Cu, 1.9 Å beneath the outermost plane of the face of Cu", "r²SCAN": {"site_without_the_guest": {"neighbours": "12 Cu at a mean 2.52 Å", "Voronoi_volume_A3": 11.3}, "guest_to_neighbours_A": {"Cu": [2.51, 2.51, 2.51, 2.56, 2.56, 2.56, 2.56, 2.56, 2.56, 2.6, 2.6, 2.6]}, "guest_Voronoi_volume_A3": 11.8, "largest_move_of_the_host_A": 0.09, "guest_Bader_charge_e": 0.05, "guest_Hirshfeld_moment_muB": 0.0, "change_in_work_function_eV": 0.0, "segregation_energy_eV": 0.11}, "PBEsol": {"guest_Hirshfeld_moment_muB": 0.0}, "RPBE": {"guest_Hirshfeld_moment_muB": 0.0}, "change_in_work_of_separation_eV_per_guest": {"r²SCAN": 1.04, "PBEsol": 1.12, "RPBE": 1.03}, "at_this_coverage": {"r²SCAN": {"J_m2": 0.25, "percent_of_the_clean_work": 10.5}}, "agreement": "The methods agree on the sign. In r²SCAN, PBEsol and RPBE it raises the work of this parting, which isn't the easiest. They span 0.09 eV, or 8% of the largest."}, "with_the_guest_on_the_face_of_the_other_material": {"form": "added, 1.0 Å beyond the outermost plane of the face of TaN", "r²SCAN": {"guest_to_neighbours_A": {"N": [1.86, 1.86, 1.86]}, "largest_move_of_the_host_A": 0.19, "guest_Bader_charge_e": 1.44, "guest_Hirshfeld_moment_muB": 0.53, "change_in_work_function_eV": -1.28, "segregation_energy_eV": -1.4}, "PBEsol": {"guest_Hirshfeld_moment_muB": 0.0}, "RPBE": {"guest_Hirshfeld_moment_muB": 0.37}, "change_in_work_of_separation_eV_per_guest": {"r²SCAN": -0.47, "PBEsol": -0.36, "RPBE": -0.01}, "at_this_coverage": {"r²SCAN": {"J_m2": -0.11, "percent_of_the_clean_work": -4.8}}, "agreement": "In r²SCAN and PBEsol it lowers the work of separation of the interface. In RPBE the value is within 0.05 eV of zero. They span 0.46 eV, or 98% of the largest."}, "notes_on_the_results": {"doubts": ["So its faces are metastable, and the value of a guest that disturbs them is unsure by up to about 1.1 eV."]}}, "structure": {"about": "The lowest form at the interface, relaxed in r²SCAN, in Å, from the guest outwards. The interface is normal to z.", "cell": [[7.585, 4.379, 0.0], [-7.585, 4.379, 0.0], [0.0, 0.0, 23.935]], "atoms": "Re 0.00 0.00 0.00; N -1.17 -0.82 1.37; N 1.29 0.60 1.39; Cu 1.27 -2.16 -0.38; Cu -1.25 2.19 -0.41; Cu -2.59 0.07 -0.27; Cu -1.33 -2.23 -0.23; Cu 2.61 0.05 -0.24; Cu 1.25 2.29 -0.28; Cu 0.00 -1.42 -2.27; Cu 1.28 0.75 -2.26; Cu -1.24 0.73 -2.32; N -1.22 2.13 1.48; Ta 0.48 -0.81 2.70; N 1.32 -2.26 1.50; Ta -2.06 0.67 2.64; Ta 0.47 2.13 2.65; Cu -2.51 -1.43 -2.33; Cu 2.55 -1.43 -2.33; Cu 0.01 2.95 -2.35; N -3.73 0.66 1.37; N 1.31 3.57 1.36; Ta -2.07 -2.26 2.65; Ta 3.00 0.66 2.65; N 3.82 -0.79 1.36; Cu 0.02 -4.32 -0.21; Cu 3.74 -2.17 -0.21; Cu -3.79 -2.18 -0.40; N -1.23 -0.79 4.14; N 1.31 0.67 4.14; Cu -1.25 -3.65 -2.28; Cu -3.81 0.76 -2.29; Cu 3.83 0.73 -2.33; Ta 0.46 -3.72 2.63; Ta 3.01 -2.25 2.63; Cu 1.28 -0.72 -4.37; Cu -1.24 -0.72 -4.38; Cu 0.02 1.46 -4.37; N 3.84 2.12 1.48; N -1.22 2.13 4.13; N 1.31 -2.25 4.14; Cu -5.04 0.00 -0.20; Cu 5.10 -0.06 -0.19; Cu 0.02 -2.91 -4.35; Cu -2.51 1.46 -4.37; Cu 2.54 1.46 -4.38; Ta -4.59 -0.79 2.63; N -3.74 0.67 4.12; N 1.31 3.59 4.12; Ta 0.47 -0.79 5.56; N 3.84 -0.79 4.12; Cu 5.04 -1.44 -2.33; Cu -5.05 -1.45 -2.35; Cu -2.50 -2.91 -4.37; Cu -3.77 -0.72 -4.38; Cu 2.54 -2.91 -4.37; Cu 3.81 -0.72 -4.39; Ta -2.06 0.67 5.55; Ta 0.47 2.13 5.55; N 3.84 2.13 4.13; Ta 5.51 -0.78 2.63; Ta -2.06 -2.25 5.55; Ta 2.99 0.67 5.55; Cu 0.02 -0.01 -6.43; N 6.37 0.68 1.37; Ta 0.47 -3.71 5.55; Ta 3.00 -2.25 5.55; Cu -6.30 0.72 -2.32; Cu -2.50 -0.01 -6.43; Cu -1.24 -2.20 -6.43; Cu -1.24 2.18 -6.44; Cu 1.29 2.18 -6.44; Cu 2.55 -0.01 -6.43; Cu 1.29 -2.20 -6.44; N -1.22 -0.79 6.97; N 1.31 0.67 6.97; Ta -4.59 -0.79 5.54; N -1.22 2.13 6.96; N 1.31 -2.25 6.96; N 6.36 0.67 4.12; Cu -6.30 -0.73 -4.40; Cu 6.33 -0.72 -4.38; Cu -3.77 2.18 -6.44; Cu -3.77 -2.20 -6.44; Ta 5.52 -0.79 5.55; N -3.75 0.67 6.97; N 1.31 3.59 6.97; N 3.84 -0.79 6.97; Cu -5.03 -0.01 -6.44; Cu 5.08 -0.01 -6.43; N 3.84 2.13 6.96; Ta 0.46 -0.78 8.46; Cu 1.29 0.70 -8.48; Cu -1.24 0.70 -8.50; Cu 0.02 -1.48 -8.50; Ta -2.07 0.67 8.46; Ta 0.47 2.13 8.46; Cu 0.03 2.90 -8.50; Cu -2.49 -1.49 -8.50; Ta -2.06 -2.25 8.46; Ta 2.99 0.67 8.46; Cu 2.56 -1.49 -8.50; Ta 0.46 -3.71 8.46; Ta 3.00 -2.25 8.46; Cu -3.76 0.70 -8.48; Cu -2.50 2.90 -8.50; Cu 2.55 2.90 -8.50; Cu 3.82 0.70 -8.50; N 6.36 0.67 6.97; Ta -4.60 -0.78 8.46; N -1.22 -0.79 9.71; N 1.31 0.67 9.72; N -1.22 2.13 9.60; Cu -7.56 -0.01 -6.43; N 1.31 -2.25 9.60; Ta 5.52 -0.78 8.46; N 1.31 3.59 9.71; N -3.75 0.67 9.72; N 3.83 -0.79 9.71; N 3.83 2.13 9.60; Cu -6.30 0.70 -8.50; Cu 6.35 0.71 -8.48; Cu 0.04 1.40 -10.54; Cu 1.31 -0.76 -10.54; Cu -1.23 -0.77 -10.60; Cu -2.52 1.42 -10.54; Cu 2.54 1.42 -10.54; Cu 0.01 -2.96 -10.54; Cu -3.74 -0.75 -10.54; Cu -1.21 3.62 -10.54; Cu 1.30 3.61 -10.60; Cu 0.07 -0.10 11.28; Cu 3.83 -0.77 -10.60; Cu -2.46 -0.01 11.28; Cu 1.25 2.14 11.28; Cu -1.28 -2.24 11.28; Cu 2.60 -0.01 11.28; N 6.36 0.67 9.72; Cu -1.22 2.13 11.48; Cu -5.02 1.40 -10.54; Cu 1.31 -2.25 11.48; Cu 5.10 1.40 -10.54; Cu -3.81 2.14 11.28; Cu 3.83 2.13 11.48; Cu -4.99 -0.10 11.28; Cu 5.12 -0.10 11.28; Cu -7.51 -0.01 11.28"}, "run_times": ["relaxations with the learned potential PET-MAD, which propose the guest's sites, 3 runs (108 to 147 atoms): 114 to 319 s each on 16 vCPUs (AMD EPYC, Intel Xeon).", "r²SCAN relaxation, 5 runs (108 to 147 atoms): 95 to 1,502 s each on 8 vCPUs (AMD EPYC, Intel Xeon).", "r²SCAN relaxation, in which at least one calculation stopped for want of memory, 2 runs: 234 to 543 s each on 8 vCPUs (AMD EPYC).", "r²SCAN relaxation, 4 runs (109 to 147 atoms): 370 to 1,396 s each on 16 vCPUs (AMD EPYC, Intel Xeon).", "r²SCAN single point, with a search for lower electronic states, in the DFT code, 2 runs (108 to 147 atoms): 36 to 69 s each on one H200.", "r²SCAN single point, with a search for lower electronic states, in the DFT code, 9 runs (108 to 148 atoms): 36 to 184 s each on one H100.", "PBEsol stresses of the perfect crystal, for its lattice, in the DFT code (1 atoms): 4 s on 16 vCPUs (AMD EPYC).", "PBEsol single point, with a search for lower electronic states, in the DFT code (108 atoms): 1,014 s on 16 vCPUs (Intel Xeon).", "PBEsol single point, with a search for lower electronic states, in the DFT code, 3 runs (108 to 147 atoms): 22 to 58 s each on one H200.", "RPBE stresses of the perfect crystal, for its lattice, in the DFT code (1 atoms): 5 s on 16 vCPUs (AMD EPYC).", "RPBE single point, with a search for lower electronic states, in the DFT code (108 atoms): 647 s on 16 vCPUs (Intel Xeon).", "RPBE single point, with a search for lower electronic states, in the DFT code, 5 runs (108 to 148 atoms): 30 to 132 s each on one H100.", "r²SCAN relaxation, in which at least one calculation stopped for want of memory: 1,017 s on 16 vCPUs (AMD EPYC).", "r²SCAN relaxation, 6 runs (147 to 148 atoms): 35 to 38 s each on one H100.", "PBEsol single point, with a search for lower electronic states, in the DFT code, 4 runs (147 to 148 atoms): 37 to 55 s each on one H100.", "RPBE single point, with a search for lower electronic states, in the DFT code, 2 runs (147 atoms): 35 to 98 s each on one H200.", "r²SCAN relaxation (147 atoms): 21 s on one H200."]}